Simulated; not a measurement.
{"formula": "InGeTe3", "space_group": "R-3", "property": "point defect", "of": {"defect": "I on Te's site"}, "method": {"name": "r²SCAN+rVV10 supercell at one k-point, searched from several starting structures in PBEsol, corrected for its size, and set against HSE06's band edges", "program": "VASP 6.6.1, with our DFT code for the band edges and the permittivity, and pydefect 0.10.1 for the correction", "known_error": "Twenty donors' levels were 0.15 eV from measured ones on average, but the seven deeper than 0.1 eV were 0.4 off and the worst 1.4; formation energies were 0.5 eV off for Schottky and Frenkel pairs, nearly all in halides, and a like calculation of neutral oxygen vacancies was 0.8 eV off."}, "notes": ["Charges from +1 to −1 were calculated, in a supercell of 50 atoms whose images lie 10.9 Å apart. There, at one mean-value k-point, away from Γ, VASP relaxed twelve defect structures with PBEsol, and then, with r²SCAN+rVV10, the best at each charge that the defect held. A relaxation stops, often at its first step in the second functional, once it is predicted to gain under 4 meV more in the first or 8 meV in the second, and that gain is counted. One that runs out of steps may have up to 50 meV left. The size correction (after Kumagai and Oba) uses a static permittivity of 10 to 22 by axis.", "I₂ is taken as no richer than at 1000 K and 1 bar, and all else is at 0 K.", "Only the nearest neighbours are listed, so longer bonds may be left out.", "The remaining notes are on the crystal's structure and ground state.", "Without spin–orbit coupling, a narrow gap in r²SCAN+rVV10 of a compound of Sb, Te, Hg or Tl can be too wide as well as too narrow.", "With spin–orbit coupling a gap in r²SCAN+rVV10 is usually too narrow, so it needn't be nearer the real one than the gap without."], "structure": {"cell": {"a": 7.144, "c": 21.591}, "sites": [["In", "6c", 0, 0, 0.1664], ["Ge", "6c", 0, 0, 0.4442], ["Te", "18f", 0.0012, 0.348, 0.4119]], "relaxed_in": "r²SCAN+rVV10", "starting_structure": "a calculated one from the Open Quantum Materials Database"}, "values": {"host_band_gap_eV": 1.15, "stable_charges": [1, 0], "transition_levels": [{"charges": "+1/0", "above_valence_band_eV": 1.14, "below_conduction_band_eV": 0.01, "kind": "shallow donor"}], "formation_energy_with_fermi_level_at_valence_band_top_eV": {"+1": 0.18, "0": 1.32, "-1": 2.51}, "formation_energy_with_fermi_level_in_mid_gap_eV": 0.75, "growth_for_these_energies": {"favours_the_defect": "most", "chemical_potentials_from_elements_at_0_K_eV": {"I": -1.06, "Te": -0.19}, "in_equilibrium_with": ["elemental Ge", "I₂ gas at 1000 K and 1 bar", "solid In₂Te₃ from our own calculations"]}}, "ground_state": {"method": "r²SCAN+rVV10", "program": "our DFT code", "energy_above_hull_meV_per_atom": 0, "magnetic_order": "none"}, "notes_on_the_results": {"notes": ["Aligned by the mean electrostatic potential, HSE06's valence-band top lies 0.18 eV below r²SCAN+rVV10's, and its conduction-band bottom 0.11 eV above r²SCAN+rVV10's, whose gap is 0.85 eV with the supercell's settings. These values leave out spin–orbit coupling, which narrows the ground state's gap by 0.16 eV. Unless it is said below, a deep level stays put while those edges move, so its depth changes by that edge's shift.", "The level (+1/0) is shallow: no deeper state of its electron was found by a search that began in PBEsol, and a hydrogen-like model with a calculated band mass of 0.12 free-electron masses binds it by under 0.01 eV. No negative state was found to be stable in the gap (though the crossing (+1/−1) lies only 0.02 eV inside the conduction band).", "At a charge of +1, it has 1 Ge at 2.64 Å, where Te had 1 Ge at 2.58 Å and 2 In at 3.01 Å (of which 2 In are now 3.36 to 3.43 Å away).", "At a charge of −1 it or the atoms near it can rearrange, but the best such structure that was found misses being stable by 0.05 eV where it comes nearest: it has 2 Ge at 2.95 to 3.56 Å and 2 In at 3.11 to 3.21 Å, where Te had 1 Ge at 2.58 Å and 2 In at 3.01 Å, and lies 0.3 Å off the site, and 2 Ge atoms have moved 1.0 to 1.2 Å off their sites."]}, "run_times": {"this_property": ["Our DFT code, r²SCAN single point, 2 runs (10 atoms): 7 s (50 k-points) and 13 s (128 k-points) on 4 vCPUs (AMD EPYC).", "Our DFT code, r²SCAN single point with band energies, 2 runs (10 atoms, 81 k-points): 7 s (bands at 60 k-points) and 8 s (bands at 88 k-points) on 16 vCPUs (AMD EPYC).", "Our DFT code, r²SCAN single point with band energies, 5 runs (10 atoms): from 10 s (81 k-points, bands at 7 k-points) to 23 s (81 k-points, bands at 19 k-points) on 4 vCPUs, summing to 69 s.", "Our DFT code, HSE06 single point with band energies (10 atoms, 4×4×4 k-mesh, bands at 3 k-points): 1.7 min on 16 vCPUs (AMD EPYC).", "Our DFT code, r²SCAN DFPT Γ-point phonons, permittivity and Born charges with their ground state (10 atoms, 81 k-points, 9×9×9 k-mesh for the density and further k-points of its own for the field's response): 2.8 min on 16 vCPUs (AMD EPYC).", "pydefect, finite-size charge corrections, 11 runs: 2 to 3 s each on 4 vCPUs (AMD EPYC), summing to 23 s.", "Its runs, timed or not, include those on the perfect crystal, and any on an element, but not those behind its hull of competing phases."]}}